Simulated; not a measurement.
{"formula": "Na2Y(CO3)F3", "space_group": "Pbca", "property": "Bader charges", "method": {"name": "r²SCAN, with Bader's analysis of the density", "program": "our DFT code", "known_error": "In our tests on over 100 crystals, our DFT code's and VASP's mean charges of an element differed by 0.01 e in the median, and by about 0.3 e at most, in perchlorates, where our DFT code's match a calculation with all the electrons."}, "notes": ["A Bader charge is not an oxidation state: in a salt it's usually smaller, and in an alloy it also counts how the atoms share the space.", "Our own script averages the atoms' charges, and gives any maximum of the density on a bond between two like atoms of a non-metal or metalloid to those atoms.", "The remaining notes are on the crystal's structure and ground state.", "The gap in r²SCAN is typically 20 to 30% too narrow, by our tests."], "values": {"mean_charges_e": {"Na": 0.9, "Y": 2.37, "C": 2.37, "O": -1.34, "F": -0.84}, "mean_basin_volumes_Å3": {"Na": 8.4, "Y": 11.6, "C": 3.2, "O": 15.2, "F": 14.2}}, "structure": {"cell": {"a": 6.439, "b": 10.62, "c": 14.033}, "sites": [["Na", "8c", 0.0543, 0.0065, 0.1059], ["Na", "8c", 0.2352, 0.7213, 0.756], ["Y", "8c", 0.0035, 0.1842, 0.4856], ["C", "8c", 0.0041, 0.518, 0.1756], ["O", "8c", 0.0011, 0.0615, 0.7422], ["O", "8c", 0.0505, 0.1336, 0.3147], ["O", "8c", 0.0697, 0.0129, 0.5901], ["F", "8c", 0.1529, 0.6253, 0.479], ["F", "8c", 0.1954, 0.22, 0.102], ["F", "8c", 0.2073, 0.1599, 0.9203]], "relaxed_in": "r²SCAN", "starting_structure": "a calculated one from the Materials Project"}, "ground_state": {"method": "r²SCAN", "program": "our DFT code", "energy_above_hull_meV_per_atom": 0, "magnetic_order": "none"}, "run_times": {"this_property": ["Our DFT code, r²SCAN single point with Bader charges (80 atoms, 54 k-points): 29 s on 16 vCPUs (AMD EPYC)."]}}